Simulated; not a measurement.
{"formula": "RbBeSnBr5", "space_group": "C2/c", "property": "orbital make-up of the electronic states", "method": {"name": "r²SCAN+rVV10, with Löwdin's projections of the states", "program": "our DFT code", "known_error": "In our tests on 61 crystals, our DFT code and VASP agreed within 0.05 eV on a centre and 1 point on a share nine times in ten, but another choice of orbitals often changes a share by 10 to 60% of itself, and typically moves a centre by 0.1 eV, or by 0.3 for an early metal's d and 0.7 for a metal's p."}, "notes": ["Our DFT code projects the states on free atoms' orbitals, made orthogonal by Löwdin's method, and our own script averages over energy, so counts and shares are approximate.", "A shell's centre is the mean energy of the middle 80% of its filled states, over all its element's atoms, and its marks are the means around their 10% and 90% points. Its count includes its share of the bonds, so a formally empty shell has one too.", "Energies are from the valence-band top, and states are counted down to −17 eV. A shell may have gaps between its marks, so its centre is a mean and needn't be a level. Weight in a distant band can pull a mark far out, and the centre too.", "The shares of the highest filled and the lowest empty state are means over any states that are degenerate with them. Those within 0.3 eV can differ, since a flatter band nearby can outweigh that state.", "The rest of the states lies in shells that aren't named, such as most elements' outer s, or in no orbital, as between the atoms. Most metals' empty p shells aren't projected on, so their neighbours' counts and shares take in part of that weight.", "These states are calculated without spin–orbit coupling, which would split Br 4p, Rb 4p and Sn 5p.", "The remaining notes are on the crystal's structure and ground state.", "The gap of a halide in r²SCAN+rVV10 is typically 25 to 35% too narrow, by our tests."], "values": {"filled_shells": {"Rb 4p": {"electrons_per_atom": 6.0, "centre_eV": -10.33, "lower_mark_eV": -10.4, "upper_mark_eV": -10.3}, "Sn 5s": {"electrons_per_atom": 1.9, "centre_eV": -5.23, "lower_mark_eV": -7.5, "upper_mark_eV": -0.4}, "Sn 5p": {"electrons_per_atom": 1.4, "centre_eV": null, "lower_mark_eV": null, "upper_mark_eV": -2.3}, "Br 4p": {"electrons_per_atom": 5.4, "centre_eV": -2.53, "lower_mark_eV": -4.4, "upper_mark_eV": -1.4}}, "shares_within_0.3_eV_of_the_valence_band_top_percent": {"Br 4p": 67, "Sn 5s": 29, "Sn 5p": 1, "the rest": 3}, "shares_within_0.3_eV_of_the_conduction_band_bottom_percent": {"Sn 5p": 69, "Br 4p": 12, "the rest": 19}, "shares_of_the_highest_filled_state_percent": {"Br 4p": 68, "Sn 5s": 30, "the rest": 3}, "shares_of_the_lowest_empty_state_percent": {"Sn 5p": 71, "Br 4p": 11, "the rest": 18}}, "structure": {"cell": {"a": 9.352, "b": 12.548, "c": 10.054, "beta": 115.6}, "sites": [["Rb", "4e", 0, 0.3626, 0.25], ["Be", "4e", 0, 0.6893, 0.25], ["Sn", "4a", 0, 0, 0], ["Br", "4e", 0, 0.1026, 0.25], ["Br", "8f", 0.1197, 0.2147, 0.6458], ["Br", "8f", 0.1701, 0.4113, 0.9311]], "relaxed_in": "r²SCAN+rVV10", "starting_structure": "a calculated one from the Alexandria database"}, "ground_state": {"method": "r²SCAN+rVV10", "program": "our DFT code", "energy_above_hull_meV_per_atom": 68, "magnetic_order": "none"}, "notes_on_the_results": {"notes": ["Part of Sn 5p lies far down, among the s bands, which pull its lower mark down to −14.0 eV, and can pull its centre too, which comes out at −4.48 eV, so neither is given as a value.", "The highest energy at which Rb 4p holds most of the states is −10.29 eV, and the next band begins 3.10 eV above that."]}, "run_times": {"this_property": ["Our DFT code, r²SCAN+rVV10 single point with density of states (16 atoms, 48 k-points, 384-point k-mesh for the density of states): 65 s on 16 vCPUs (Intel Xeon)."]}}